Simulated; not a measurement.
{"formula": "Pd8AsP2", "space_group": "C2/m", "property": "plasma frequency and Fermi velocity", "method": {"name": "r²SCAN", "program": "The DFT code and BoltzTraP2 26.3.1", "known_error": "In our tests on 28 metals, its plasma frequencies missed the measured ones by 13% in the median and were mostly too high, most of all in the magnets Fe and FeSn, at 1.7 and 2.6 times the measured."}, "notes": ["BoltzTraP2 interpolated the bands from 2684 irreducible k-points. The sums over the Fermi surface are at 300 K, without spin–orbit coupling. The plasma frequency is Drude's, unscreened. All electrons are taken to have one mean free path λ, which isn't calculated. Correlations that make electrons heavier are left out."], "values": {"plasma_frequency_eV": 3.88, "rms_fermi_velocity_1e5_m_per_s": 5.27, "resistivity_times_mean_free_path_1e-16_ohm_m2": 18.3, "lowest_plasma_frequency_eV": 3.08, "highest_plasma_frequency_eV": 4.23, "resistivity_times_mean_free_path_along_best_axis_1e-16_ohm_m2": 15.0, "resistivity_times_mean_free_path_along_worst_axis_1e-16_ohm_m2": 25.4}, "structure": {"cell": {"a": 14.733, "b": 4.011, "c": 5.915, "beta": 111.48}, "sites": [["Pd", "4i", 0.0897, 0, 0.4625], ["Pd", "4i", 0.18, 0, 0.9739], ["Pd", "4i", 0.3019, 0, 0.6749], ["Pd", "4i", 0.4598, 0, 0.1992], ["As", "2a", 0, 0, 0], ["P", "4i", 0.3241, 0, 0.3133]], "relaxed_in": "r²SCAN", "starting_structure": "a calculated one from the Alexandria database"}, "ground_state": {"method": "r²SCAN", "program": "dft", "energy_above_hull_meV_per_atom": 31, "magnetic_order": "none"}, "notes_on_the_results": {"notes": ["The plasma frequency is 3.08 eV at 18° from the normal to the bc plane and 4.23 across that direction, with a root mean square of 3.88. On their own k-mesh, these sums have 0.31 states per eV and atom at the Fermi level.", "The resistivity times λ is 15.0 × 10⁻¹⁶ Ω m² at 18° from c, 17.4 along b and 25.4 at 18° from the normal to the bc plane, with a harmonic mean of 18.3."]}, "run_times": {"this_property": ["r²SCAN single point with band energies, 9 runs (11 atoms, 336 k-points): from 15 s (bands at 128 k-points) to 36 s (bands at 895 k-points) on 16 vCPUs, summing to 3.8 min.", "BoltzTraP2, band interpolation and Boltzmann transport, 4 runs (11 atoms, 5 bands): from 4 s (128 irreducible k-points) to 33 s (2,684 irreducible k-points) on 4 vCPUs (Intel Xeon), summing to 51 s.", "Together these used 63 vCPU-minutes."]}}